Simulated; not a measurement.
{"formula": "Sc2Mn3Ir", "space_group": "C2/m", "property": "electric field gradients and quadrupole couplings", "method": {"name": "r²SCAN", "program": "our DFT code", "known_error": "In our tests on 74 crystals, none a known magnet or with a U, 83 quadrupole couplings lay typically 10% from the measured ones, but small ones can be far off, and in four salts with nearly degenerate d orbitals Fe's Mössbauer splittings were mostly 1.6 to 3 times too large."}, "notes": ["The gradients are for atoms at rest. Vzz is the tensor's principal value of largest size. A coupling is the size of eQVzz/h, for the isotope's tabulated quadrupole moment Q (Stone, IAEA, INDC(NDS)-0833, 2021). A site's number counts its element's sites in the structure's order. The gradients are calculated with harder PAW data than usual, which can change the gradients at elements other than Ir by about a tenth.", "Spin–orbit coupling is left out, which can move the gradients at and beside Ir. In our tests it moved some heavy elements' by next to nothing, and Bi's in Bi₂Se₃ by over half.", "The gradient at Ir is less sure than the known error says. In our repeats of gradients over 0.3 × 10²¹ V/m² that passed our other checks, our DFT code's and VASP's sizes differed by over a quarter at 17 of 48 sites of Ni and 12 of 44 of Ir, against 4% of all others.", "The remaining notes are on the crystal's structure and ground state.", "r²SCAN can give a metal moments that are too large, or that the real one lacks, and can choose the wrong order.", "r²SCAN's large moments on Mn made several metals' volumes over 5% too large in our tests."], "caution": "Some of these results are doubtful; see the notes after them.", "structure": {"cell": {"a": 8.959, "b": 5.042, "c": 5.247, "beta": 124.46}, "sites": [["Sc", "4i", 0.3738, 0, 0.6214], ["Mn", "2a", 0, 0, 0], ["Mn", "4e", 0.25, 0.25, 0], ["Ir", "2c", 0, 0, 0.5]], "relaxed_in": "r²SCAN", "starting_structure": "a calculated one from the Alexandria database"}, "values": {"sites": {"Sc": {"Vzz_1e21_V_per_m2": -1.14, "asymmetry": 0.23, "isotope": "45Sc", "quadrupole_coupling_size_MHz": 6.06, "highest_NQR_line_MHz": 1.29}, "Mn1": {"Vzz_1e21_V_per_m2": -4.79, "asymmetry": 0.6, "isotope": "55Mn", "quadrupole_coupling_size_MHz": 38.2, "highest_NQR_line_MHz": 10.8}, "Mn2": {"Vzz_1e21_V_per_m2": -5.08, "asymmetry": 0.22, "isotope": "55Mn", "quadrupole_coupling_size_MHz": 40.5, "highest_NQR_line_MHz": 12.0}}}, "ground_state": {"method": "r²SCAN", "program": "our DFT code", "energy_above_hull_meV_per_atom": 0, "magnetic_order": "ferrimagnetic", "kind_of_order_is_decided_in_this_method": false}, "notes_on_the_results": {"notes": ["By Löwdin's projections, Ir's d orbitals hold 8.16 electrons, and dxy + dx²−y² − (dxz + dyz)/2 − dz² is +0.05, with z along the axis of Vzz. These counts move charge from anions to cations, so they compare only between sites with like neighbours, and to about 0.03 electron. A positive imbalance makes Vzz more positive, but uneven p orbitals, which aren't counted, often outweigh it.", "At Sc, Mn1 and Mn2, a coarser mesh of k-points may change the gradient by up to a quarter, or by 0.04 × 10²¹ V/m² where it is small.", "The gradients are those of the magnetic state, whose order, uneven filling of the orbitals or slight distortion can give a site a gradient or an asymmetry that the structure's symmetry forbids. Where it makes a site's atoms differ, the largest is given. Vzz runs from −5.08 to −4.79 at Mn2. An NQR line leaves out the hyperfine field of that order, which would split it.", "The remaining notes are on the crystal's structure and ground state.", "The magnetic order is undecided, since most of the net moment is that of Mn spins, alone or in chains or layers, on which the other spins' couplings largely cancel, and no order was obtained that differs only in that these alternate.", "A non-collinear magnetic order, of which none was calculated, is likely to be lower.", "In its magnetic order, a distortion strains the crystal by up to 2.3%, which is averaged out in the structure that is given."]}, "run_times": {"this_property": ["Our DFT code, r²SCAN single point with electric field gradients, 2 runs (6 atoms, spin-polarised, 800 eV cutoff): 1.9 min (1,872 k-points) and 5.1 min (16×16×16 k-mesh) on 16 vCPUs (AMD EPYC).", "Our DFT code, r²SCAN single point (6 atoms, 10×10×10 k-mesh, spin-polarised): 36 s on 16 vCPUs (AMD EPYC).", "Together these used 2.0 vCPU-hours."]}}